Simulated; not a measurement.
{"formula": "YMg9Pd3", "space_group": "C2/m", "property": "relaxed structure and formation energy", "method": {"name": "r²SCAN", "program": "dft", "known_error": "On alloys and other crystals with few anions or none in our tests, it missed measured formation enthalpies by 0.05 eV per atom and volumes by 1.5% on average. Its competing phases and elements may have used any of our builds. Put on one zero, their energies agreed within 0.13 meV per atom in nine of ten, but about one magnetic run in fifty ended in another state."}, "notes": ["A learned potential took the relaxation's first steps, and DFT finished it. No distortion of lower symmetry was looked for, except any that an order of spins or orbitals brings, so the crystal may be unstable against one.", "The hull is built from a list of measured and predicted phases of these elements, in the same method. Most of those were relaxed by a learned potential and then loosely by DFT, which in a few left the potential's cell as it was.", "In our tests the cohesive energies of 22 transition metals missed by 0.4 eV per atom on average, and a compound carries its elements' errors in proportion.", "The states at the Fermi level are averaged over about 0.1 eV.", "A label such as Mg1 counts that element's sites, in the structure's order.", "The formation energy is relative to hcp Y (ferromagnetic in r²SCAN, unlike the real metal; the moments lower that metal by about 40 meV per Y atom), hcp Mg and fcc Pd (ferromagnetic in r²SCAN, unlike the real metal; the moments lower that metal by about 10 meV per Pd atom).", "Our list of phases has no other structure of this formula, so none was compared."], "structure": {"cell": {"a": 5.599, "b": 13.763, "c": 7.247, "beta": 112.09}, "sites": [["Y", "2a", 0, 0, 0], ["Mg", "2c", 0, 0, 0.5], ["Mg", "8j", 0.0938, 0.3885, 0.2111], ["Mg", "8j", 0.1686, 0.1762, 0.3272], ["Pd", "2d", 0, 0.5, 0.5], ["Pd", "4e", 0.25, 0.25, 0]], "relaxed_in": "r²SCAN", "before_relaxation": {"source": "a calculated one from the Alexandria database", "space_group": "C2/m", "cell": {"a": 5.627, "b": 13.999, "c": 7.171, "beta": 111.19}, "sites": [["Y", "2a", 0, 0, 0], ["Mg", "2c", 0, 0, 0.5], ["Mg", "8j", 0.0921, 0.3883, 0.2127], ["Mg", "8j", 0.1589, 0.1765, 0.3258], ["Pd", "2d", 0, 0.5, 0.5], ["Pd", "4e", 0.25, 0.25, 0]]}}, "values": {"formation_energy_eV_per_atom": -0.377, "energy_above_hull_meV_per_atom": 50, "cohesive_energy_eV_per_atom": 2.82, "band_gap_eV": 0.0, "states_at_fermi_level_per_eV_per_atom": 0.47, "unenhanced_sommerfeld_coefficient_mJ_per_K2_per_mol_of_atoms": 1.11, "density_g_per_cm3": 4.02, "volume_Å3_per_atom": 19.9, "magnetic_order": "none", "dimensions_of_bonding": 3, "is_polar": false, "nearest_neighbours_Å": {"Mg–Pd": 2.73, "Y–Mg": 3.27}, "neighbours": {"Y": "14 Mg at 3.27 to 3.62 Å and 6 Pd (2 at 3.65 and 4 at 3.71 Å)", "Mg1": "2 Pd at 2.80 Å, 8 Mg (4 at 2.89 and 4 at 3.04 Å) and 2 Y at 3.62 Å [icosahedron]", "Mg2": "3 Pd (1 at 2.73, 1 at 2.78 and 1 at 2.80 Å), 7 Mg at 2.84 to 3.23 Å and 2 Y at 3.45 and 3.53 Å [distorted icosahedron]", "Mg3": "3 Pd (1 at 2.77, 1 at 2.82 and 1 at 3.02 Å), 8 Mg at 2.95 to 3.46 Å and 1 Y at 3.27 Å", "Pd1": "10 Mg (6 at 2.80 and 4 at 3.02 Å) and 2 Y at 3.65 Å [icosahedron]", "Pd2": "8 Mg at 2.73 to 2.82 Å, 2 Pd at 2.80 Å and 2 Y at 3.71 Å [icosahedron]"}, "lowest_mixture_of_other_formulas": [{"formula": "Mg26Pd7", "space_group": "Fm-3", "share_of_atoms": 0.725, "formation_energy_eV_per_atom": -0.366, "structure_is_by_analogy": true}, {"formula": "YMg2Pd", "space_group": "Cmcm", "share_of_atoms": 0.176, "formation_energy_eV_per_atom": -0.532, "structure_is_by_analogy": true}, {"formula": "YMgPd", "space_group": "P-62m", "share_of_atoms": 0.099, "formation_energy_eV_per_atom": -0.688, "structure_is_from": "the Materials Project"}], "energy_above_that_mixture_meV_per_atom": 50}, "notes_on_the_results": {"notes": ["No lower state came from starting with parallel or opposed spins."]}, "run_times": {"relaxation_and_ground_state": ["The learned potential PET-MAD, first guess at the structure, which DFT may not use (13 atoms): 13 s on 4 vCPUs (AMD EPYC).", "r²SCAN single point, 3 runs (13 atoms): from 16 s (160 k-points, light settings) to 30 s (45 k-points, spin-polarised) on 4 vCPUs (AMD EPYC), summing to 65 s.", "r²SCAN single point, 8 runs: from 11 s (13 atoms, 160 k-points, spin-polarised, light settings) to 40 s (26 atoms, 80 k-points, spin-polarised, light settings) on 16 vCPUs (AMD EPYC), summing to 2.7 min.", "r²SCAN relaxation, 2 runs (13 atoms): 17 s (192 k-points, 5 steps) and 25 s (375 k-points, 4 steps) on 16 vCPUs (AMD EPYC).", "r²SCAN single point with band energies (13 atoms, 192 k-points, bands at 267 k-points): 15 s on 16 vCPUs (AMD EPYC).", "Together these used 64 vCPU-minutes."]}}